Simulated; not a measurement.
{"formula": "CuAl", "space_group": "C2/m", "property": "surface energy and work function", "of": {"face": "(1 0 0)", "termination": "Cu, with Al at 0.11 Å beneath it as cut"}, "method": {"name": "r²SCAN on a slab", "program": "dft", "known_error": "In our r²SCAN tests, work functions were 0.2 eV too low on average and up to 0.7 (37 faces of 16 crystals), and five elements' mean surface energies within 21% of measurement; compounds' are untested."}, "notes": ["The surface stress is rough: in our test on one face of a metal, it went from 0.8 to 1.9 N/m with the mesh and the thickness.", "The cut breaks 16.5 Al–Al (2.76 Å), 16.5 Cu–Al (2.60 Å) and 16.5 Cu–Cu (2.61 Å) bonds per nm², for the two new faces together.", "The slab is bare and stoichiometric. A learned potential (PET-OMat) chose its cut and starting positions, from which r²SCAN relaxed it. A reconstruction may have been missed, and no other thickness was tried.", "The remaining notes are on the crystal's structure and ground state.", "A crystal with this formula and space group has been made, but this one began from another, predicted structure, and needn't have the same arrangement of atoms."], "structure": {"cell": {"a": 9.453, "b": 2.748, "c": 4.421, "beta": 114.21}, "sites": [["Cu", "4i", 0.1305, 0, 0.3019], ["Al", "4i", 0.382, 0, 0.1982]], "relaxed_in": "r²SCAN", "starting_structure": "a calculated one from the Alexandria database", "slab": {"atoms": 16, "thickness_A": 17.2, "surface_cell": {"a": 2.75, "b": 4.42, "gamma": 90.0}}}, "values": {"surface_energy_J_per_m2": 0.83, "work_function_eV": 4.53, "tensile_surface_stress_averaged_over_directions_N_per_m": 4.0, "outer_atoms_move_out_from_slab_middle_A": {"Cu": -0.03}}, "ground_state": {"method": "r²SCAN", "program": "dft", "energy_above_hull_meV_per_atom": 66, "magnetic_order": "none"}, "notes_on_the_results": {"notes": ["Another cut of this face gives 0.89 J/m².", "The remaining notes are on the crystal's structure and ground state.", "The crystal lies 66 meV per atom above another structure of this formula, a measured one (COD 9017528) in space group C2/m too but with its atoms arranged differently."]}, "run_times": {"this_property": ["The learned potential PET-OMat, first guess at the structure, which DFT may not use (4 atoms): 7 s on 4 vCPUs (AMD EPYC).", "The learned potential PET-OMat, screening and relaxations of candidate slabs, 3 runs (at most 112 atoms): from 35 s (1 face) to 1.9 min (12 faces) on 16 vCPUs (AMD EPYC), summing to 3.0 min.", "r²SCAN relaxation in a fixed cell, 5 runs (16 atoms, cell with vacuum): from 12 s (126 k-points, 5 steps) to 23 s (112 k-points, 4 steps) on 16 vCPUs (AMD EPYC), summing to 86 s.", "r²SCAN single point, 8 runs: from 13 s (4 atoms, 3,740 k-points) to 36 s (16 atoms, 220 k-points, cell with vacuum) on 16 vCPUs (AMD EPYC), summing to 2.9 min.", "Together these used 2.0 vCPU-hours.", "These runs were for 5 cuts of its faces together."]}}